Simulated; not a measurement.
{"formula": "AlB", "space_group": "R3m", "property": "optical response and colour of a metal", "method": {"name": "r²SCAN", "program": "dft", "known_error": "In our tests on 21 metals, its reflectance near 633 nm missed the measured one by 4 percentage points in the median, but by 19 to 28 in copper, TiN and AuAl₂, and in an earlier test by 38 in VN."}, "notes": ["The spectrum is that of independent particles, without local fields or spin–orbit coupling. The free electrons' damping isn't calculated, but taken as 0.1 eV. The transitions between bands are smeared by 0.1 eV, and their lifetimes, which would smooth peaks and dips, are left out.", "A reflectance is a flat surface's at normal incidence, and the colour is that of its mirror reflection in daylight. They and ε are means over polarisations. The film is free-standing and has that mean ε, and the sunlight is AM1.5G. The sphere is far smaller than the wavelength, and a value for a range is a mean over photon energy.", "The lowest plasmon is taken as the first energy at which ε₁ rises through zero with an ε₂ under 2, or under 5 if that zero is sharp."], "values": {"unscreened_plasma_energy_of_free_electrons_eV": 8.45, "least_unscreened_plasma_energy_over_polarisations_eV": 7.99, "polarisation_of_plasmon_and_onset": "along c", "lowest_plasmon_eV": null, "interband_onset_eV": null, "reflectance_percent": {"450 nm": 75, "550 nm": 82, "633 nm": 80, "650 nm": 80}, "permittivity_at_633_nm": {"ε1": -31, "ε2": 29}, "interband_ε2": {"0.5 eV": 11, "0.75 eV": 23, "1 eV": 39, "1.25 eV": 55, "1.5 eV": 50, "2 eV": 26, "3 eV": 9.1, "5 eV": 3.2}, "plasmonic_quality_−ε1/ε2_at_633_nm": 1.1, "colour_CIELAB": {"L*": 92, "a*": -2, "b*": 4, "C*": 4}, "sunlight_absorbed_by_an_opaque_piece_percent": 21, "daylight_through_a_10_nm_film_percent": 15, "width_of_hyperbolic_range_eV": 0.03, "absorption_of_a_small_sphere_in_water_um2_per_um3": {"400 to 700 nm": 9.0, "700 to 1350 nm": 2.3}, "mean_interband_ε2_from_800_to_2500_nm": 38}, "structure": {"cell": {"a": 2.997, "c": 17.12}, "sites": [["Al", "3a", 0, 0, 0], ["Al", "3a", 0, 0, 0.4617], ["B", "3a", 0, 0, 0.2232], ["B", "3a", 0, 0, 0.8769]], "relaxed_in": "r²SCAN", "starting_structure": "a calculated one from the Alexandria database"}, "ground_state": {"method": "r²SCAN", "program": "dft", "energy_above_hull_meV_per_atom": 97, "magnetic_order": "none"}, "notes_on_the_results": {"notes": ["The free electrons' plasma energy is 8.45 eV (8.0 across c and 9.3 along c). The plasmon is given for light polarised along c, where the crystal conducts best. That polarisation's ε₁ doesn't rise through zero between 0.1 and 16 eV, so it has no plasmon there. By axis, the lowest plasmons are: 5.18 eV (a zero at 1.18 eV is too damped) across c and none under 8 eV along c.", "Up to 8 eV, the mean ε₂ of the transitions between bands has local peaks of 65 at 1.4 eV and 13 at 7.1 eV. For light polarised along c, the ε₂ of the transitions between bands is already over 1 at 0.3 eV, the lowest energy that is looked at, so no onset is given.", "Between 0.5 and 5 eV, a small sphere of it in water absorbs with its most prominent peak at 4.59 eV, where its cross-section for each volume is 134 μm² per μm³ and ε is −2.8 + 2.6i for the polarisation that absorbs most. The sphere's plasmon needs ε₁ near −3.5 and a small ε₂.", "From 5.19 eV to 7.08 eV, ε₁ is negative for one polarisation and positive for another, and that is the widest of several such stretches. But to count as hyperbolic it has to be larger in size than ε₂ in both, and no such range is 0.05 eV wide. Within that stretch it comes nearest at 5.48 eV, where ε is 2.0 + 1.8i across c and −4.9 + 4.7i along c.", "The remaining notes are on the crystal's structure and ground state.", "The crystal's relaxation began in space group Cm with 4 atoms in the primitive cell, and ended within 0.03 Å of the higher symmetry of space group R3m."]}, "run_times": {"this_property": ["r²SCAN single point with independent-particle optics (4 atoms, 1,350 k-points, 16 empty bands): 62 s on 4 vCPUs (AMD EPYC)."]}}